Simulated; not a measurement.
{"series": "MoOF*, on the clean faces of conductors", "what_changes": "the face", "about": "These values are gathered from the members' own records, and the series may have further members that aren't given here. A pair of members is compared in the methods that have both. The methods disagree on it if two put it in opposite orders, each by more than any stated margin, and it's otherwise too close to tell if one is within that margin. Signs are counted likewise. A percentage is null where the mean size is within the margin. Agreement between methods doesn't show that they're right.", "quantities": [{"quantity": "the energy of MoOF(g) → MoOF*, in eV", "methods_and_checks": ["Plane-wave PAW DFT. rev-vdW-DF2 made the structures and vibrations, from starts that learned potentials proposed, and r²SCAN+rVV10, optB88-vdW and RPBE are single points on those structures. optB88-vdW is close kin to rev-vdW-DF2, so their agreement shows little, and RPBE has no dispersion, so it binds large fragments too weakly. A star marks what is adsorbed. Each fragment is alone in its cell on a clean face, where a film that grows is crowded and rough. Energies are electronic, with no zero-point energy unless they say so. Against 9 binding energies of H, O and small molecules on Ru, Rh and Ir, derived from measurements, the mean absolute error was 0.33 eV (29% of the mean size) in rev-vdW-DF2, 0.49 (43%) in r²SCAN+rVV10, 0.33 (29%) in optB88-vdW and 0.29 (25%) in RPBE. In rev-vdW-DF2, all of them were too strong. RPBE's error is mostly that of NH₃ and two alkanes, which it binds too weakly or not at all. In rev-vdW-DF2, 7 differences between them of over 0.2 eV (0.61 on average) were 25% off, and 100% had the right sign. So rev-vdW-DF2 missed our pass mark (0.2 eV and 25%, with differences under 50% off and 85% right in sign). Trends between faces are barely tested. No measured case had a halogen, a precursor or a large ligand, or was on Mo or a compound. In all 26 whole reactions that were checked against tabulated enthalpies (of metal halides, carbonyls and RuO₄), all four methods put the way from the gaseous precursor to the film too far uphill, by a mean 1.6 to 1.9 eV a molecule (47% to 57% of the mean size). Their spread doesn't show this error, and how it's shared among the steps is unknown."], "members": [{"member": "Mo(110)", "rev-vdW-DF2": -5.6, "r²SCAN+rVV10": -5.58, "optB88-vdW": -5.54, "RPBE": -4.38}, {"member": "Mo(111)", "rev-vdW-DF2": -6.59, "r²SCAN+rVV10": -6.7, "optB88-vdW": -6.46, "RPBE": -5.28}, {"member": "Mo(321)", "rev-vdW-DF2": -6.45, "r²SCAN+rVV10": -6.52, "optB88-vdW": -6.33, "RPBE": -5.09}], "agreement": {"margin": 0.05, "all methods but RPBE": {"on_each_member's_sign": {"agree": 3, "disagree": 0}, "on_each_pair's_order": {"agree": 3, "disagree": 0}}, "all methods": {"on_each_member's_sign": {"agree": 3, "disagree": 0}, "on_each_pair's_order": {"agree": 3, "disagree": 0}}, "r²SCAN+rVV10 against rev-vdW-DF2": {"on_each_member's_sign": {"agree": 3, "disagree": 0}, "on_each_pair's_order": {"agree": 3, "disagree": 0}, "mean_difference": -0.0533, "mean_absolute_difference_as_percent_of_the_mean_size": 1.1, "mean_absolute_difference_in_changes_between_members_as_percent_of_their_mean_size": 13.1}, "optB88-vdW against rev-vdW-DF2": {"on_each_member's_sign": {"agree": 3, "disagree": 0}, "on_each_pair's_order": {"agree": 3, "disagree": 0}, "mean_difference": 0.103, "mean_absolute_difference_as_percent_of_the_mean_size": 1.7, "mean_absolute_difference_in_changes_between_members_as_percent_of_their_mean_size": 7.1}, "RPBE against rev-vdW-DF2": {"on_each_member's_sign": {"agree": 3, "disagree": 0}, "on_each_pair's_order": {"agree": 3, "disagree": 0}, "mean_difference": 1.3, "mean_absolute_difference_as_percent_of_the_mean_size": 20.9, "mean_absolute_difference_in_changes_between_members_as_percent_of_their_mean_size": 14.1}}}]}